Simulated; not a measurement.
{"formula": "Cs2NaIrF6", "space_group": "R-3m", "property": "Mössbauer parameters", "of": {"nucleus": "193Ir"}, "method": {"name": "r²SCAN", "program": "dft", "known_error": "These runs use's own PAW data, which differ from the ground state's."}, "notes": ["Spin–orbit coupling is left out, which can move the gradients at and beside Ir. In our tests it moved some heavy elements' by next to nothing, and Bi's in Bi₂Se₃ by over half.", "The remaining notes are on the crystal's structure and ground state.", "In our tests on compounds of Rh, Ir, Pd, Pt or Au with oxygen or a halogen, the gap in r²SCAN was typically 30 to 50% narrower than HSE06's, which may itself be too wide.", "With spin–orbit coupling a gap in r²SCAN is usually too narrow, so it needn't be nearer the real one than the gap without."], "values": {"sites": {"Ir1": {"isomer_shift_mm_per_s": -3.1, "quadrupole_splitting_mm_per_s": -0.22, "Vzz_1e21_V_per_m2": -1.43, "asymmetry": 0, "Vzz_axis": "along c"}, "Ir2": {"isomer_shift_mm_per_s": -2.93, "quadrupole_splitting_mm_per_s": 0.53, "Vzz_1e21_V_per_m2": 3.44, "asymmetry": 0, "Vzz_axis": "along c"}}, "mean_isomer_shift_mm_per_s": -3.02}, "structure": {"cell": {"a": 6.271, "c": 30.773}, "sites": [["Cs", "6c", 0, 0, 0.1277], ["Cs", "6c", 0, 0, 0.2846], ["Na", "6c", 0, 0, 0.4045], ["Ir", "3a", 0, 0, 0], ["Ir", "3b", 0, 0, 0.5], ["F", "18h", 0.1465, 0.8535, 0.4595], ["F", "18h", 0.1539, 0.8461, 0.0369]], "relaxed_in": "r²SCAN", "starting_structure": "a calculated one from the Open Quantum Materials Database"}, "ground_state": {"method": "r²SCAN", "program": "dft", "energy_above_hull_meV_per_atom": 0, "magnetic_order": "none"}, "notes_on_the_results": {"notes": ["The parameters are for atoms at rest. Velocities are for the γ ray of 73 keV. The splitting has the sign of eQVzz, for the ground level's tabulated quadrupole moment Q of +751 mb (Stone, IAEA, INDC(NDS)-0833, 2021). A site's number counts its element's sites in the structure's order.", "By Löwdin's projections in the DFT code, Ir1's d orbitals hold 7.15 electrons, and dxy + dx²−y² − (dxz + dyz)/2 − dz² is −0.06, with z along the axis of Vzz; Ir2's d orbitals hold 7.19 electrons, and dxy + dx²−y² − (dxz + dyz)/2 − dz² is +0.14, with z along the axis of Vzz. These counts move charge from anions to cations, so they compare only between sites with like neighbours, and to about 0.03 electron. A positive imbalance makes Vzz more positive, but uneven p orbitals, which aren't counted, often outweigh it.", "The isomer shift is against Ir metal, from the density at the nucleus by a straight line that is fitted to the measured shifts of 7 sites. So few sites make the known error itself unsure, and five of them are complex ions, which we calculated in salts of our own choice."]}, "run_times": {"this_property": ["r²SCAN single point with electric field gradients (20 atoms, 108 k-points): 20 s on 4 vCPUs (Intel Xeon).", "r²SCAN single point (20 atoms, 108 k-points): 27 s on 4 vCPUs (Intel Xeon).", "Together these used 3.1 vCPU-minutes."]}}